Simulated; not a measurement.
{"formula": "Ti2FeCoPt2Al2", "space_group": "P-4m2", "property": "magnetocrystalline anisotropy and orbital moments", "method": {"name": "r²SCAN with spin–orbit coupling, in the projected form, by second variation, summed by tetrahedra", "program": "dft", "known_error": "On 20 ferromagnetic metals in our tests, given their measured structures and orders, it had the measured easy direction for 16 and the anisotropy constant within a factor of two for 10, but another order can reverse its sign. r²SCAN has no unique form for spins that can tilt. On 60 random magnets with small cells, in the DFT code but with smearing, older PAW data and coarser k-meshes, the spin–orbit part in its multicollinear form, which we trust less, differed from the projected form's by a median of 21%, and had the other sign for 6. In the projected form, second variation came within 10% of self-consistent runs for 56 of the 58 of those that had both."}, "notes": ["In the calculated order, spins are opposed in all of the Co–Fe pairs at 4.29 Å and in none of the Co–Co pairs at 6.07 Å. The real crystal's pattern can be another.", "With so heavy an element, second variation can be a third off a self-consistent result.", "The anisotropy is for 0 K, and includes the dipolar energy. We haven't tested the orbital moments against measurements.", "An element's sites are numbered as they come in the structure.", "The remaining notes are on the crystal's structure and ground state.", "r²SCAN can give a metal moments that are too large, or that the real one lacks, and can choose the wrong order."], "structure": {"cell": {"a": 4.286, "c": 6.075}, "sites": [["Ti", "2g", 0, 0.5, 0.2469], ["Fe", "1a", 0, 0, 0], ["Co", "1c", 0.5, 0.5, 0.5], ["Pt", "1b", 0.5, 0.5, 0], ["Pt", "1d", 0, 0, 0.5], ["Al", "2g", 0, 0.5, 0.7499]], "relaxed_in": "r²SCAN", "starting_structure": "a calculated one from the Open Quantum Materials Database"}, "values": {"anisotropy_constant_MJ_per_m3": 1.04, "anisotropy_energy_meV_per_magnetic_atom": 0.36, "easy_axis": "c", "direction_is_clear_of_the_k_point_error": true, "orbital_moments_μB": {"spins along c": {"Ti": -0.005, "Fe": 0.012, "Co": 0.031, "Pt1": 0.025, "Pt2": 0.023}, "spins along a": {"Ti": 0.001, "Fe": 0.015, "Co": 0.035, "Pt1": 0.005, "Pt2": 0.002}}}, "ground_state": {"method": "r²SCAN", "program": "dft", "energy_above_hull_meV_per_atom": 0, "magnetic_order": "ferrimagnetic", "kind_of_order_is_decided_in_this_method": false}, "notes_on_the_results": {"notes": ["Spin–orbit coupling is added to the collinear state by second variation. In r²SCAN the spin moments within atomic spheres are Ti 0.22, Fe −2.04, Co 1.66, Pt2 0.07 μB. The magnetic atoms are taken to be those of Fe and Co.", "The easy axis is c. Spins at right angles to it, along a, cost 0.364 meV per magnetic atom more, so K = 1.04 MJ/m³, to within about 0.06 from the k-points and how they are summed.", "In meV per magnetic atom, the energy along a less that along c is made of +0.331 from spin–orbit coupling in second variation with smearing, +0.043 from removing the smearing and −0.010 from the dipolar fields between the atoms (without a sample's shape). Half the change in each element's spin–orbit energy is Ti −0.060, Fe −0.024, Co −0.057, Pt +0.458, Al +0.006. That splits what two elements cause together equally between them, and would add up to the first part if second order were exact.", "Orbital moments are means over a site's atoms, projected on orthogonalised (Löwdin) atomic orbitals, in second variation, and positive where parallel to the atom's spin.", "The dipolar part is summed over the spin density of the run without spin–orbit coupling. It leaves out each atom's field on itself, taking an atom to be all the points that lie nearest to it.", "In its projected form, r²SCAN sees the spin density only along the direction that is being tested, so a tilt of the spins away from that direction has no exchange field.", "The finest k-mesh has 11,664 points. The directions' energies are summed on it by tetrahedra, which have no smearing but converge more slowly with the k-mesh. The density, the spin and orbital moments and the elements' shares have a Gaussian smearing of 0.1 eV. The PAW data and the cutoff, of 627 eV, are the defaults of the DFT code."]}, "run_times": {"this_property": ["r²SCAN single point (8 atoms, 432 k-points, spin-polarised): 43 s on 4 vCPUs (Intel Xeon).", "NumPy and SciPy, dipolar sum over the spin density: 6 s on 4 vCPUs (Intel Xeon).", "r²SCAN single point with force-theorem magnetic anisotropy, continued from the converged state, 2 runs (8 atoms, 432 k-points, spin-polarised): 5.6 min (3,456-point k-mesh for the non-self-consistent bands) and 11 min (11,664-point k-mesh for the non-self-consistent bands) on 4 vCPUs (Intel Xeon).", "Together these used 71 vCPU-minutes."]}}